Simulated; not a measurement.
{"formula": "Cs6AuH3Br2", "space_group": "C2/m", "property": "electric field gradients and quadrupole couplings", "method": {"name": "r²SCAN+rVV10", "program": "dft", "known_error": "These runs use's own PAW data, which differ from the ground state's."}, "notes": ["The gradients are for atoms at rest. Vzz is the tensor's principal value of largest size. A coupling is the size of eQVzz/h, for the isotope's tabulated quadrupole moment Q (Stone, IAEA, INDC(NDS)-0833, 2021). A site's number counts its element's sites in the structure's order.", "Spin–orbit coupling is left out, which can move the gradients at and beside Au. In our tests it moved some heavy elements' by next to nothing, and Bi's in Bi₂Se₃ by over half.", "Our tests had no ²H.", "The remaining notes are on the crystal's structure and ground state.", "In our tests on compounds of Rh, Ir, Pd, Pt or Au with oxygen or a halogen, the gap in r²SCAN+rVV10 was typically 30 to 50% narrower than HSE06's, which may itself be too wide."], "values": {"sites": {"Cs1": {"Vzz_1e21_V_per_m2": 0.59, "asymmetry": 0.36, "isotope": "133Cs", "quadrupole_coupling_size_MHz": 0.049, "highest_NQR_line_MHz": 0.01}, "Cs2": {"Vzz_1e21_V_per_m2": 1.94, "asymmetry": 0.14, "isotope": "133Cs", "quadrupole_coupling_size_MHz": 0.161, "highest_NQR_line_MHz": 0.034}, "Cs3": {"Vzz_1e21_V_per_m2": -1.88, "asymmetry": 0.18, "isotope": "133Cs", "quadrupole_coupling_size_MHz": 0.156, "highest_NQR_line_MHz": 0.033}, "Au": {"Vzz_1e21_V_per_m2": 2.68, "asymmetry": 0.02, "Vzz_axis": "at 50° to its shortest bond (to Cs)", "isotope": "197Au", "quadrupole_coupling_size_MHz": 35.5, "highest_NQR_line_MHz": 17.7}, "H1": {"Vzz_1e21_V_per_m2": -0.02, "asymmetry": 0.13, "isotope": "2H", "quadrupole_coupling_size_MHz": 0.0014, "highest_NQR_line_MHz": 0.0011}, "H2": {"Vzz_1e21_V_per_m2": -0.02, "asymmetry": 0.1, "isotope": "2H", "quadrupole_coupling_size_MHz": 0.0014, "highest_NQR_line_MHz": 0.0011}, "Br": {"Vzz_1e21_V_per_m2": 1.61, "asymmetry": 0.16, "isotope": "79Br", "quadrupole_coupling_size_MHz": 12.0, "highest_NQR_line_MHz": 6.04}}}, "structure": {"cell": {"a": 20.899, "b": 4.741, "c": 9.623, "beta": 104.08}, "sites": [["Cs", "4i", 0.1586, 0, 0.6043], ["Cs", "4i", 0.1743, 0, 0.0625], ["Cs", "4i", 0.4918, 0, 0.2696], ["Au", "2a", 0, 0, 0], ["H", "2c", 0, 0, 0.5], ["H", "4i", 0.3328, 0, 0.1665], ["Br", "4i", 0.3336, 0, 0.6669]], "relaxed_in": "r²SCAN+rVV10", "starting_structure": "a calculated one from the Alexandria database"}, "ground_state": {"method": "r²SCAN+rVV10", "program": "dft", "energy_above_hull_meV_per_atom": 50, "magnetic_order": "none"}, "notes_on_the_results": {"notes": ["By Löwdin's projections in the DFT code, Au's d orbitals hold 9.82 electrons, and dxy + dx²−y² − (dxz + dyz)/2 − dz² is +0.01, with z along the axis of Vzz. These counts move charge from anions to cations, so they compare only between sites with like neighbours, and to about 0.03 electron. A positive imbalance makes Vzz more positive, but uneven p orbitals, which aren't counted, often outweigh it.", "The gradient at Au is less sure than the known error says. Those of linear gold(I) were 11 to 38% too small, and those of square-planar gold(III) up to 1.9 mm/s off, most of all where the measured one is near zero."]}, "run_times": {"this_property": ["r²SCAN+rVV10 single point with electric field gradients (12 atoms, 96 k-points): 52 s on 4 vCPUs (Intel Xeon).", "r²SCAN+rVV10 single point (12 atoms, 96 k-points): 23 s on 16 vCPUs (Intel Xeon).", "Together these used 9.6 vCPU-minutes."]}}